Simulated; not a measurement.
{"formula": "SrMg22Zn6", "space_group": "Fm-3m", "property": "plasma frequency and Fermi velocity", "method": {"name": "r²SCAN", "program": "The DFT code and BoltzTraP2 26.3.1", "known_error": "In our tests on 28 metals, its plasma frequencies missed the measured ones by 13% in the median and were mostly too high, most of all in the magnets Fe and FeSn, at 1.7 and 2.6 times the measured."}, "notes": ["BoltzTraP2 interpolated the bands from 4285 irreducible k-points. The sums over the Fermi surface are at 300 K, without spin–orbit coupling. The plasma frequency is Drude's, unscreened. All electrons are taken to have one mean free path λ, which isn't calculated. Correlations that make electrons heavier are left out."], "values": {"plasma_frequency_eV": 4.69, "rms_fermi_velocity_1e5_m_per_s": 6.68, "resistivity_times_mean_free_path_1e-16_ohm_m2": 16.8}, "structure": {"cell": {"a": 13.715}, "sites": [["Sr", "4a", 0, 0, 0], ["Mg", "8c", 0.25, 0.25, 0.25], ["Mg", "32f", 0.3838, 0.3838, 0.3838], ["Mg", "48h", 0, 0.1745, 0.1745], ["Zn", "24e", 0.2618, 0, 0]], "relaxed_in": "r²SCAN", "starting_structure": "a calculated one from the Alexandria database"}, "ground_state": {"method": "r²SCAN", "program": "dft", "energy_above_hull_meV_per_atom": 61, "magnetic_order": "none"}, "notes_on_the_results": {"notes": ["On their own k-mesh, these sums have 0.42 states per eV and atom at the Fermi level."]}, "run_times": {"this_property": ["r²SCAN single point with band energies, 18 runs (29 atoms, 4×4×4 k-mesh): from 17 s (bands at 10 k-points) to 5.6 min (bands at 1,429 k-points) on 16 vCPUs (Intel Xeon), summing to 37 min.", "BoltzTraP2, band interpolation and Boltzmann transport, 7 runs (29 atoms): from 2 s (10 bands, 20 irreducible k-points) to 25 s (10 bands, 1,540 irreducible k-points) on 4 vCPUs (AMD EPYC), summing to 49 s.", "BoltzTraP2, band interpolation and Boltzmann transport (29 atoms, 10 bands, 4,285 irreducible k-points): 3.4 min on 32 vCPUs (AMD EPYC).", "Together these used 12 vCPU-hours."]}}